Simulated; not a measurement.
{"formula": "Cs3(B12H12)Cl", "space_group": "R-3m", "property": "electric field gradients and quadrupole couplings", "method": {"name": "r²SCAN", "program": "dft", "known_error": "In our tests on 74 crystals, 83 quadrupole couplings of various elements lay typically 10% from the measured ones, and within 25% four times in five, though small ones can be far off."}, "notes": ["The gradients are for atoms at rest. Vzz is the tensor's principal value of largest size. A coupling is the size of eQVzz/h, for the isotope's tabulated quadrupole moment Q (Stone, IAEA, INDC(NDS)-0833, 2021). A site's number counts its element's sites in the structure's order.", "Our tests had no ²H.", "The remaining notes are on the crystal's structure and ground state.", "The gap in r²SCAN is typically 20 to 30% too narrow, by our tests."], "values": {"sites": {"Cs": {"Vzz_1e21_V_per_m2": -4.95, "asymmetry": 0.06, "isotope": "133Cs", "quadrupole_coupling_size_MHz": 0.411, "highest_NQR_line_MHz": 0.088}, "B1": {"Vzz_1e21_V_per_m2": -0.76, "asymmetry": 0.0, "isotope": "11B", "quadrupole_coupling_size_MHz": 0.749, "highest_NQR_line_MHz": 0.375}, "B2": {"Vzz_1e21_V_per_m2": -0.66, "asymmetry": 0.03, "isotope": "11B", "quadrupole_coupling_size_MHz": 0.649, "highest_NQR_line_MHz": 0.325}, "H1": {"Vzz_1e21_V_per_m2": 1.99, "asymmetry": 0.04, "isotope": "2H", "quadrupole_coupling_size_MHz": 0.137, "highest_NQR_line_MHz": 0.105}, "H2": {"Vzz_1e21_V_per_m2": 1.97, "asymmetry": 0.02, "isotope": "2H", "quadrupole_coupling_size_MHz": 0.136, "highest_NQR_line_MHz": 0.103}, "Cl": {"Vzz_1e21_V_per_m2": -0.31, "asymmetry": 0.0, "Vzz_axis": "along c", "isotope": "35Cl", "quadrupole_coupling_size_MHz": 0.611, "highest_NQR_line_MHz": 0.306}}}, "structure": {"cell": {"a": 10.387, "c": 11.784}, "sites": [["Cs", "9d", 0.5, 0, 0.5], ["B", "18h", 0.0569, 0.9431, 0.3862], ["B", "18h", 0.0922, 0.9078, 0.5271], ["H", "18h", 0.0976, 0.9024, 0.306], ["H", "18h", 0.1575, 0.8425, 0.5473], ["Cl", "3a", 0, 0, 0]], "relaxed_in": "r²SCAN", "starting_structure": "a calculated one from the Materials Project"}, "ground_state": {"method": "r²SCAN", "program": "dft", "energy_above_hull_meV_per_atom": 0, "magnetic_order": "none"}, "notes_on_the_results": {"notes": ["By Löwdin's projections, Cl's p orbital along the axis of Vzz holds 1.85 electrons, and the two across it 1.85 each on average. These counts move charge from anions to cations, so they compare only between sites with like neighbours, and to about 0.03 electron. In our tests an imbalance of under 0.2 electron followed the gradient poorly."]}, "run_times": {"this_property": ["r²SCAN single point with electric field gradients (28 atoms, 112 k-points): 17 s on 4 vCPUs (AMD EPYC).", "r²SCAN single point (28 atoms, 112 k-points): 16 s on 4 vCPUs (AMD EPYC).", "Together these used 2.2 vCPU-minutes."]}}